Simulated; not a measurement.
{"formula": "Mn2FeGa", "space_group": "P4/mmm", "property": "magnetic moments under pressure", "method": {"name": "r²SCAN, from cells of slightly less and more volume with the shape and atoms relaxed, at 0 K", "program": "dft", "known_error": "In our tests of r²SCAN on three strongly magnetic metals, the net moment's fall with pressure was within 12% of the measured one in two of them, but three times too small in YFe₂, and in 29 crystals whose d ln m/d ln V was 1 or more, another meta-GGA found no magnetic order in half, and typically differed by a factor of two in the rest."}, "notes": ["r²SCAN can give V, Cr or Mn moments that are too large, or that the real metal lacks, and may then make it far too soft. In one test, on ten metals in which a third or more of the atoms were of those elements and had at least 1 μB, three bulk moduli were 24 to 43% below the measured ones, and the rest within 18%.", "The remaining notes are on the crystal's structure and ground state.", "r²SCAN puts the magnetic metals Cr, Fe and Co too low in energy beside many of their compounds, so one that has been made can seem unstable, most of all where that element is among its competing phases.", "r²SCAN can give a metal moments that are too large, or that the real one lacks, and can choose the wrong order.", "r²SCAN's large moments on Mn made several metals' volumes over 5% too large in our tests."], "caution": "The crystal's structure or ground state is in some doubt; see the notes after the results.", "values": {"log_moment_slope_with_log_volume": 0.94, "hydrostatic_bulk_modulus_GPa": 97.2}, "structure": {"cell": {"a": 3.868, "c": 3.554}, "sites": [["Mn", "2e", 0, 0.5, 0.5], ["Fe", "1a", 0, 0, 0], ["Ga", "1c", 0.5, 0.5, 0]], "relaxed_in": "r²SCAN", "starting_structure": "a calculated one from the Alexandria database"}, "ground_state": {"method": "r²SCAN", "program": "dft", "energy_above_hull_meV_per_atom": 35, "magnetic_order": "antiferromagnetic"}, "notes_on_the_results": {"notes": ["With 2% less and more volume (steps of 0.02 in ln V), and the shape and atoms relaxed, in the same magnetic order, the pressure changes by +2.05 and −1.83 GPa, which is a bulk modulus of 97.2 GPa. Each 1% of volume changes a by 0.25% and c by 0.51%.", "The integral of the spin density's size, which is 2.51 μB per atom, changes by −1.90% when squeezed and by +1.88% when stretched, so d ln m/d ln V is 0.94.", "The remaining notes are on the crystal's structure and ground state.", "In its magnetic order, a distortion strains the crystal by up to 0.3% and shifts atoms by up to 0.07 Å, which is averaged out in the structure that is given."]}, "run_times": {"this_property": ["r²SCAN relaxation in a fixed cell, 8 runs (8 atoms, 784 k-points, spin-polarised): from 16 s (1 step) to 31 s (4 steps) on 16 vCPUs (AMD EPYC), summing to 3.2 min."]}}